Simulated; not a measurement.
{"formula": "As2Se2S", "space_group": "C2/m", "property": "lattice thermal conductivity", "of": {"temperature_K": 600}, "method": {"name": "the phonons' Boltzmann equation with three-phonon, four-phonon and isotope scattering, and wave-like tunnelling between branches, on forces from r²SCAN+rVV10", "program": "The DFT code, phono3py 4.13 and FourPhonon 1.3, with our own scripts for the force constants", "known_error": "In our tests near 300 K, some in PBEsol, crystals that were too anharmonic for this method or had imaginary modes came out at 0.3 to 4 times the measured value."}, "notes": ["The crystal is taken as perfectly ordered, and any mixing of its elements on one kind of site, as in a solid solution, would usually lower the conductivity, and greatly if their masses differ widely.", "An element's sites are numbered in the order in which the structure lists them.", "Wavevectors q are in the reciprocal axes of the conventional cell."], "caution": "Some of these results are doubtful; see the notes after them.", "values": {"conductivity_W_per_m_K": null}, "structure": {"cell": {"a": 20.328, "b": 3.684, "c": 6.697, "beta": 108.7}, "sites": [["As", "4i", 0.1452, 0, 0.3189], ["As", "4i", 0.3272, 0, 0.1258], ["Se", "4i", 0.0879, 0, 0.9375], ["Se", "4i", 0.4243, 0, 0.597], ["S", "4i", 0.2545, 0, 0.7811]], "relaxed_in": "r²SCAN+rVV10", "starting_structure": "a calculated one from the Alexandria database"}, "ground_state": {"method": "r²SCAN+rVV10", "program": "dft", "energy_above_hull_meV_per_atom": 39, "magnetic_order": "none"}, "notes_on_the_results": {"notes": ["The conductivity isn't settled, since at 600 K the calculated widths of its phonons are on average 19.0% of their frequencies, counting none as over 100%, and we trust this perturbation theory only up to 8%. The fitted force constants give no imaginary phonon.", "Much of the heat would pass by tunnelling between modes, which this method overestimates in a crystal of weakly bound layers, chains or molecules. The solution itself came to 0.76 W/(m K), as a mean over directions. That and the figures below may be far off, and count as no values. In our tests, crystals that were too anharmonic mostly came out at 0.4 to 0.9 times their measured conductivities, but CuI at 4 times. The force constants were fitted to the forces in 142 randomly displaced supercells, with Born charges found by perturbation theory with r²SCAN.", "By direction, the solution came to 0.42 W/(m K) along a, 1.46 along b and 0.46 along c, and its principal values are 0.34, 0.50 and 1.46. The lowest lies 28° from the normal to b and c. The lowest isn't settled, since much of it is tunnelling between modes, which this method overestimates across weakly bound layers or chains. The middle principal value, 0.50, may be too high, since 60% of it is tunnelling between modes, which this method overestimates across weakly bound chains or molecules.", "The heat capacity is 1.72 MJ/(m³ K). In displacements as large as classical thermal motion's, the cubic forces are 26% of the harmonic ones. The strongest bonds set that figure, which says little of a loosely held atom. Over all the modes, most of which carry little heat, the phonons' widths are on average 19.0% of their frequencies. Four-phonon collisions make 27% of the scattering of those that carry the heat.", "Half of the heat is carried by phonons below 30 cm⁻¹, and nine tenths below 112, in a spectrum that reaches 338 and whose widest gap runs from 266 to 297. Half is carried by free paths of over 5.4 nm, in modes that hold 1.2% of the heat capacity. Half is carried by phonons that are faster than 1.8 km/s, and half by those that live longer than 2.8 ps. These medians follow whichever modes still carry the heat, so more scattering can raise them.", "By frequency, in steps of 20 cm⁻¹ from zero, the shares of the heat are 22, 37, 14, 11, 4, 3, 2, 1, 1 and 1%, with 5% above 200. By branch, counted from the lowest at each wavevector, the first 6 carry 19, 27, 24, 4, 2 and 4%, and the other 24 together 20%.", "These are the 8 modes with the largest shares of the heat on this mesh of 918 wavevectors, each with its number of equivalent wavevectors, its frequency, speed and lifetime, and their joint share: branch 3 at q = (1/3, 1/17, 0), ×4, 27 cm⁻¹, 3.9 km/s, 5.5 ps, 2.4%; branch 3 at q = (0, 1/17, 0), ×2, 24 cm⁻¹, 4.4 km/s, 7.4 ps, 2.3%; branch 3 at q = (0, 1/17, 1/9), ×4, 26 cm⁻¹, 4.0 km/s, 4.7 ps, 2.2%; branch 3 at q = (1/3, 1/17, −1/9), ×4, 26 cm⁻¹, 3.8 km/s, 4.5 ps, 1.8%; branch 2 at q = (0, 1/17, 0), ×2, 10 cm⁻¹, 2.2 km/s, 19 ps, 1.5%; branch 1 at q = (1/3, 1/17, 0), ×4, 11 cm⁻¹, 1.6 km/s, 17 ps, 1.3%; branch 2 at q = (0, 0, 1/9), ×2, 9 cm⁻¹, 1.5 km/s, 32 ps, 1.3%; branch 3 at q = (0, 0, 1/9), ×2, 13 cm⁻¹, 2.3 km/s, 12 ps, 1.1%. The modes nearest Γ also stand for the longer waves that the mesh misses, so their shares, and those of the lowest frequencies, depend on the mesh. The four-phonon rates are sampled at random, so the lifetime and share of a mode that is scattered mostly that way can be far off.", "It would be 24% higher without four-phonon scattering, the same with one isotope of each element, and the same by relaxation times, which treat every collision as resisting the flow. Tunnelling between modes gives 45% of it, or 0.35 W/(m K), which is left out of the shares of the heat above. Our own correction for the longest sound waves, which phono3py's mesh samples poorly, gives 6% of the conductivity. In grains of 100 nm, whose walls scatter every phonon, it is 0.72 W/(m K), or 95% as much. Of the heat in those grains, tunnelling aside, half is carried below 33 cm⁻¹ and nine tenths below 123, and the lowest three branches carry 67%. Tunnelling isn't calculated again for the mean values without four-phonon scattering, with one isotope of each element and in grains, but is held at 0.35 W/(m K).", "By the fitted force constants, the lowest optical mode at Γ is 46 cm⁻¹, with 67% of its kinetic energy on Se (54% on Se2 and 13% on Se1) and 30% on As (29% on As1); and the lowest mode of the waves that double the cell, at q = (0, 0, 1/2), is 15 cm⁻¹, moving the atoms mostly along b, with 56% of its kinetic energy on Se (30% on Se2 and 26% on Se1), 34% on As (26% on As1) and 10% on S. Under 40 cm⁻¹ the fit can be off by tens of cm⁻¹, and can hide a weak instability.", "At 600 K its phonons are strongly damped. Heat then also shifts their frequencies, which is left out, and can change the value by a third or more.", "A separate calculation of its harmonic spectrum, by frozen waves, found no imaginary mode at its own wavevectors.", "The remaining notes are on the crystal's structure and ground state.", "The crystal's relaxation moved far from the starting structure.", "Another structure of this formula, one from our own calculations in space group P1, whose strongest bonds, judged by their lengths, form layers, lies 38 meV per atom below the crystal.", "At its size, the gap in r²SCAN+rVV10 is typically 20 to 40% too narrow, by our tests, and can be under half the real one."]}, "run_times": {"this_property": ["Drawing of randomly displaced supercells: 2 s on 4 vCPUs (AMD EPYC).", "r²SCAN+rVV10 single point, 146 runs: from 6 s (30 atoms, 12 k-points) to 53 s (50 atoms, 24 k-points) on 16 vCPUs (AMD EPYC), summing to 43 min.", "r²SCAN DFPT permittivity and Born charges with their ground state (10 atoms, 135 k-points, 600-point k-mesh for the density and further k-points of its own for the field's response): 2.6 min on 16 vCPUs (AMD EPYC).", "phono3py and FourPhonon, phonon Boltzmann transport with three-phonon scattering and randomly sampled four-phonon processes, after a fit of force constants to given forces (10 atoms, 918 three-phonon q-points): 4.3 min on 16 vCPUs (Intel Xeon).", "Together these used 13 vCPU-hours."]}}